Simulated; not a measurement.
{"formula": "Na2TlBr5", "space_group": "Cmcm", "property": "relaxed structure and formation energy", "method": {"name": "r²SCAN+rVV10", "program": "dft"}, "notes": ["A learned potential took the relaxation's first steps, and DFT finished it. No distortion of lower symmetry was looked for, except any that an order of spins or orbitals brings, so the crystal may be unstable against one.", "The values with spin–orbit coupling rest on a further run, with no atom moved. All the others leave it out.", "The hull is built from a list of measured and predicted phases of these elements, in the same method. Most of those were relaxed by a learned potential and then loosely by DFT, which in a few left the potential's cell as it was.", "Without spin–orbit coupling, which lowers free atoms of Tl, Pb, Bi and Po, the cohesive energy is too high.", "A label such as Br1 counts that element's sites, in the structure's order.", "The formation energy is relative to bcc Na, hcp Tl and solid Br₂.", "Our list of phases has no other structure of this formula, so none was compared."], "caution": "Some of these results are doubtful; see the notes after them.", "values": {"formation_energy_eV_per_atom": -1.131, "energy_above_hull_meV_per_atom": 58, "cohesive_energy_eV_per_atom": 2.63, "band_gap_eV": 1.06, "gap_is_direct": false, "least_direct_gap_eV": 1.16, "density_g_per_cm3": 4.04, "volume_Å3_per_atom": 33.35, "magnetic_order": "none", "formation_energy_with_spin_orbit_eV_per_atom": -1.121, "band_gap_with_spin_orbit_eV": 1.07, "least_direct_gap_with_spin_orbit_eV": 1.15, "dimensions_of_bonding": 3, "is_polar": false, "nearest_neighbours_Å": {"Tl–Br": 2.66, "Na–Br": 2.87}, "neighbours": {"Na": "6 Br at 2.87 to 3.17 Å", "Tl": "6 Br (2 at 2.66, 2 at 2.75 and 2 at 2.93 Å) [TlBr₆ octahedron, angles 86 to 96°]", "Br1": "2 Na at 2.92 Å and 2 Tl at 2.93 Å", "Br2": "1 Tl at 2.66 Å and 2 Na at 2.87 and 3.02 Å", "Br3": "1 Tl at 2.75 Å and 3 Na (2 at 2.94 and 1 at 3.17 Å)"}, "lowest_mixture_of_other_formulas": [{"formula": "NaBr", "space_group": "Fm-3m", "share_of_atoms": 0.5, "formation_energy_eV_per_atom": -1.8, "structure_is_from": "the Materials Project"}, {"formula": "TlBr3", "space_group": "C2/m", "share_of_atoms": 0.5, "formation_energy_eV_per_atom": -0.577, "structure_is_by_analogy": true}], "energy_above_that_mixture_meV_per_atom": 58}, "structure": {"cell": {"a": 5.824, "b": 13.673, "c": 13.403}, "sites": [["Na", "8f", 0, 0.1647, 0.0709], ["Tl", "4c", 0, 0.8088, 0.25], ["Br", "4c", 0, 0.2862, 0.25], ["Br", "8f", 0, 0.0525, 0.6103], ["Br", "8f", 0, 0.3266, 0.5979]], "relaxed_in": "r²SCAN+rVV10", "before_relaxation": {"source": "a calculated one from the Alexandria database", "space_group": "Cmcm", "cell": {"a": 5.922, "b": 14.426, "c": 13.612}, "sites": [["Na", "8f", 0, 0.1624, 0.0722], ["Tl", "4c", 0, 0.8158, 0.25], ["Br", "4c", 0, 0.2835, 0.25], ["Br", "8f", 0, 0.0517, 0.6089], ["Br", "8f", 0, 0.3158, 0.5989]]}}, "notes_on_the_results": {"notes": ["Through its 6 Br, Na shares edges with 3 Na and 3 Tl, and corners with 3 Na (Na–Br–Na 111 to 165°) and 1 Tl. Through its 6 Br, Tl shares edges with 6 Na, and corners with 2 Na and 2 Tl (Tl–Br–Tl 168°).", "No moments survive from a start with parallel spins.", "The band gap is indirect, from the zone-boundary point k = (0, 1, 0) to Γ. The least direct gap lies at Γ. Here k is in the reciprocal axes of the conventional cell.", "At its size, the gap in r²SCAN+rVV10 is typically 20 to 40% too narrow, by our tests, and can be under half the real one."], "on_the_method": {"known_error": "On compounds with a large volume per atom in our tests, it missed measured formation enthalpies by 0.06 eV per atom and volumes by 1.7% on average. Its competing phases and elements may have used any of our builds. Put on one zero, their energies agreed within 0.13 meV per atom in nine of ten, but about one magnetic run in fifty ended in another state."}}, "run_times": {"relaxation_and_ground_state": ["The learned potential PET-MAD, first guess at the structure, which DFT may not use (16 atoms): 14 s on 4 vCPUs (Intel Xeon).", "r²SCAN+rVV10 single point, 2 runs (16 atoms): 7 s (12 k-points) and 23 s (16 k-points, spin-polarised) on 4 vCPUs (Intel Xeon).", "r²SCAN+rVV10 single point (16 atoms, 80 k-points): 13 s on 16 vCPUs (Intel Xeon).", "r²SCAN+rVV10 relaxation (16 atoms, 16 k-points, 7 steps): 34 s on 16 vCPUs (Intel Xeon).", "r²SCAN+rVV10 single point with band energies, 2 runs (16 atoms, 16 k-points): 9 s (bands at 29 k-points) and 18 s (bands at 44 k-points) on 16 vCPUs (Intel Xeon).", "r²SCAN+rVV10+SOC single point with band energies (16 atoms, 12 k-points, bands at 9 k-points): 15 s on 16 vCPUs (Intel Xeon).", "Together these used 27 vCPU-minutes."]}}